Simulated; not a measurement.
{"fragment": "Hf(HCl)(NH2)CpCl2", "formula": "HfC5H8NCl3", "abbreviations": {"Cp": "cyclopentadienyl, C5H5"}, "face": "HfN(100)", "about": "Part of a network of reactions for the thermal atomic layer deposition of HfN on itself. The slab was cut from the crystal at rev-vdW-DF2's lattice (a = 4.529 Å), and is 6.9 Å thick, with its lowest 50% of atoms held and Hf and N outermost. In rev-vdW-DF2 it had the lowest surface energy of 6 endings with the film's own formula, of 6 low-index faces that aren't polar, each in its smallest cell. In rev-vdW-DF2's tests of this slab with Cl, CO and an adatom, a finer k-mesh than the energies' moved an energy of adsorption by up to 0.02 eV (1.1%), a wider cell (where the site was the same) by 0.01 eV (0.6%), and more held layers by 0.07 eV (3.0%), where the percentages are of those energies' mean size. Its low work function can bring the program's warning of density in the vacuum, but 7.5 Å more vacuum moved the energies of NH₃, NH₂ and Br by at most 0.001 eV (0.1% of their binding). Vibrations are taken on a rigid slab, so by the reduced mass the stretch of a bond to one of its N, other than H's, can be a quarter or more too low.", "method": "Plane-wave PAW DFT. rev-vdW-DF2 made the structures and vibrations, from starts that learned potentials proposed, and r²SCAN+rVV10, optB88-vdW and RPBE are single points on those structures. optB88-vdW is close kin to rev-vdW-DF2, so their agreement shows little, and RPBE has no dispersion, so it binds large fragments too weakly. A star marks what is adsorbed. Each fragment is alone in its cell on a clean face, where a film that grows is crowded and rough. Energies are electronic, with no zero-point energy unless they say so. The slab is Hf60N60, with its lowest 60 atoms held, in a cell of 1.54 nm² by 25 Å, with a dipole correction. Its k-mesh is 2×2 shifted for structures and 3×3 shifted for energies, which are extrapolated from a Gaussian smearing of 0.2 eV. Each energy had a search for lower electronic states. rev-vdW-DF2's also tested for a magnet, and the other methods have spin only where it found one. Free molecules and solids were relaxed in rev-vdW-DF2 too, in cells and meshes of their own, and each method has one cutoff for them and the slab. Atoms count as bonded within 1.22 times the sum of their covalent radii plus 0.1 Å, and hollows of different stacking aren't told apart. Wavenumbers are with the slab held still, so by the reduced mass the stretch of a bond to one of its atoms is too low, by up to about half where that atom is much the lighter.", "search": "The learned potential PET-MAD relaxed 112 starts, which were made by docking it at random sites. It then tried 96 changes to the lowest. Another learned potential relaxed 144 more starts. DFT relaxed 3 of the proposed structures.", "known_errors": ["Against 9 binding energies of H, O and small molecules on Ru, Rh and Ir, derived from measurements, the mean absolute error was 0.33 eV (29% of the mean size) in rev-vdW-DF2, 0.49 (43%) in r²SCAN+rVV10, 0.33 (29%) in optB88-vdW and 0.29 (25%) in RPBE. In rev-vdW-DF2, all of them were too strong. RPBE's error is mostly that of NH₃ and two alkanes, which it binds too weakly or not at all. In rev-vdW-DF2, 7 differences between them of over 0.2 eV (0.61 on average) were 25% off, and 100% had the right sign. So rev-vdW-DF2 missed our pass mark (0.2 eV and 25%, with differences under 50% off and 85% right in sign). Trends between faces are barely tested. No measured case had a halogen, a precursor or a large ligand, or was on Mo or a compound.", "In all 26 whole reactions that were checked against tabulated enthalpies (of metal halides, carbonyls and RuO₄), all four methods put the way from the gaseous precursor to the film too far uphill, by a mean 1.6 to 1.9 eV a molecule (47% to 57% of the mean size). Their spread doesn't show this error, and how it's shared among the steps is unknown.", "A random 75 early fragments were searched again, about three times as hard and from another seed. In rev-vdW-DF2 that found a state over 0.1 eV lower (3% of a mean formation energy) in 6 of them, by at most 0.8 eV. The larger ones among them had had about 50 to 65 starts on PET-MAD, where later ones have 112."], "first_starts_that_became_something_else_on_PET-MAD": {"Hf(NH2)CpCl2* + HCl*": 35, "Hf(NH2)CpCl3* + H*": 28, "Hf(NH2)CpCl2* + Cl* + H*": 15, "Hf(NH2)CpCl* + HCl* + Cl*": 6, "others": 19}, "outcome": "No minimum was found in which it stays whole. In rev-vdW-DF2 the lowest of its starts relaxed to HfH(NH2)CpCl2* + Cl*.", "run_times": ["a search for a fragment's poses with the learned potential PET-MAD (138 atoms): 1,828 s on 16 vCPUs (AMD EPYC).", "relaxations with a learned potential, and not DFT (138 atoms): 37 s on one shared H100.", "rev-vdW-DF2 relaxation of a slab, 4 runs (120 to 138 atoms): 125 to 4,484 s each on 16 vCPUs (AMD EPYC, Intel Xeon).", "a run of the DFT code that needed more memory (120 atoms): 1,107 s on 16 vCPUs (Intel Xeon).", "rev-vdW-DF2 single point on a slab, with a search for lower electronic states (120 atoms): 928 s on 32 vCPUs (AMD EPYC).", "r²SCAN+rVV10 single point on a slab, with a search for lower electronic states (120 atoms): 899 s on 16 vCPUs (Intel Xeon).", "optB88-vdW single point on a slab, with a search for lower electronic states (120 atoms): 219 s on 16 vCPUs (AMD EPYC).", "RPBE single point on a slab, with a search for lower electronic states (120 atoms): 162 s on 16 vCPUs (AMD EPYC).", "rev-vdW-DF2 single point on a slab, with a search for lower electronic states (120 atoms): 70 s on 16 vCPUs (AMD EPYC)."]}